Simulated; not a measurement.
{"formula": "ScMg2Au4Al", "space_group": "R-3m", "property": "orbital make-up of the electronic states", "method": {"name": "r²SCAN, with Löwdin's projections of the states", "program": "our DFT code", "known_error": "In our tests on 61 crystals, our DFT code and VASP agreed within 0.05 eV on a centre and 1 point on a share nine times in ten, but another choice of orbitals often changes a share by 10 to 60% of itself, and typically moves a centre by 0.1 eV, or by 0.3 for an early metal's d and 0.7 for a metal's p."}, "notes": ["Our DFT code projects the states on free atoms' orbitals, made orthogonal by Löwdin's method, and our own script averages over energy, so counts and shares are approximate.", "A shell's centre is the mean energy of the middle 80% of its filled states, over all its element's atoms, and its marks are the means around their 10% and 90% points. Its count includes its share of the bonds, so a formally empty shell has one too.", "Energies are from the Fermi level, and states are counted down to −12 eV, or −17 for Sc 3d and Al 3p. A shell may have gaps between its marks, so its centre is a mean and needn't be a level. Weight in a distant band can pull a mark far out, and the centre too.", "Densities of states are of both spins, and are converged to about 5%, except beside narrow peaks and in dips. Those at the Fermi level are averaged over about 0.1 eV, so beside a steep edge they take in its tail.", "The d shell of Sc is wide enough to take in part of the neighbours' states, so its weight in the filled states and at the Fermi level can be too high.", "These states are calculated without spin–orbit coupling, which would split Au 5d."], "caution": "Some of these results are doubtful; see the notes after them.", "structure": {"cell": {"a": 4.599, "c": 23}, "sites": [["Sc", "3a", 0, 0, 0], ["Mg", "6c", 0, 0, 0.2494], ["Au", "6c", 0, 0, 0.1263], ["Au", "6c", 0, 0, 0.3818], ["Al", "3b", 0, 0, 0.5]], "relaxed_in": "r²SCAN", "starting_structure": "a calculated one from the Alexandria database"}, "values": {"filled_shells": {"Sc 3d": {"electrons_per_atom": 2.0, "centre_eV": -2.53, "lower_mark_eV": -6.1, "upper_mark_eV": -0.2}, "Au 5d": {"electrons_per_atom": 9.7, "centre_eV": -5.29, "lower_mark_eV": -6.4, "upper_mark_eV": -4.0}, "Al 3p": {"electrons_per_atom": 2.8, "centre_eV": -4.08, "lower_mark_eV": -7.5, "upper_mark_eV": -0.7}}, "states_at_the_fermi_level_per_eV_per_atom": 0.39, "mean_states_per_eV_per_atom_in_ranges_from_the_fermi_level": {"−1.5 to 0 eV": 0.34, "−0.3 to 0 eV": 0.4, "0 to 0.3 eV": 0.33, "0 to 1.5 eV": 0.42}, "shares_at_the_fermi_level_percent": {"Sc 3d": 38, "Al 3p": 11, "Au 5d": 9, "the rest": 42}, "states_at_the_fermi_level_per_eV_per_atom_of_its_element": {"Sc 3d": 1.18, "Au 5d": 0.067, "Al 3p": 0.33}}, "ground_state": {"method": "r²SCAN", "program": "our DFT code", "energy_above_hull_meV_per_atom": 68, "magnetic_order": "none"}, "notes_on_the_results": {"notes": ["Within 1.5 eV of the Fermi level the density of states, per eV and atom and averaged over about 0.1 eV, is highest (0.68) at +1.40 eV. Within 1.5 eV of the Fermi level it is lowest (0.26) at +0.30 eV.", "The rest of the states lies in shells that aren't named, such as most elements' outer s, or in no orbital, as between the atoms. At the Fermi level it is so large that the named shells are a poor description. Most metals' empty p shells aren't projected on, so their neighbours' counts and shares take in part of that weight."]}, "run_times": {"this_property": ["Our DFT code, r²SCAN single point with density of states (8 atoms, 9×9×9 k-mesh, 17×17×17 k-mesh for the density of states): 24 s on 16 vCPUs (AMD EPYC)."]}}